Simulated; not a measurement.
{"formula": "Lu2Ni3P4", "space_group": "P-4m2", "property": "band gap", "method": {"name": "HSE06, without phonons or spin–orbit coupling", "program": "dft", "known_error": "In our tests HSE06 closed several narrow gaps, of up to 0.3 eV, and an optical one of 0.75 eV. A zero can also be false where the real crystal has a lower symmetry."}, "structure": {"cell": {"a": 3.783, "c": 9.142}, "sites": [["Lu", "2g", 0, 0.5, 0.2611], ["Ni", "1a", 0, 0, 0], ["Ni", "1b", 0.5, 0.5, 0], ["Ni", "1c", 0.5, 0.5, 0.5], ["P", "2g", 0, 0.5, 0.624], ["P", "2g", 0, 0.5, 0.87]], "relaxed_in": "r²SCAN", "starting_structure": "a calculated one, made by putting other elements into a structure from the Materials Project or the Crystallography Open Database and relaxing it with the learned potential PET-OMat"}, "values": {"band_gap_eV": 0.0}, "ground_state": {"method": "r²SCAN", "program": "dft", "energy_above_hull_meV_per_atom": 16, "band_gap_eV": 0.0, "magnetic_order": "none"}, "run_times": {"this_property": ["HSE06 single point with band energies (9 atoms, 147 k-points, bands at 6 k-points): 26 s on 16 vCPUs (Intel Xeon)."]}}